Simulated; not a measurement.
{"formula": "Fe3Ir", "space_group": "Pmmn", "property": "magnetic ground state among collinear orders", "method": {"name": "r²SCAN", "program": "dft", "known_error": "On metals of V to Ni other than oxides and halides in our tests, it told rightly whether a magnet has a net moment or is an antiferromagnet in 82 of 96, made strong magnets' net moments 14% too large on average, and gave moments to 13 of 22 that have no magnetic order. Its competing phases and elements may have used any of our builds. Put on one zero, their energies agreed within 0.13 meV per atom in nine of ten, but about one magnetic run in fifty ended in another state."}, "notes": ["The moments are spins alone, and a site's is that within a sphere whose radius is about 0.4 of its atom's shortest bond.", "A label such as Fe1 counts that element's sites, in the structure's order.", "The values with spin–orbit coupling rest on a further run, with no atom moved and the spins started along c. All the others leave it out.", "r²SCAN puts the magnetic metals Cr, Fe and Co too low in energy beside many of their compounds, so one that has been made can seem unstable, most of all where that element is among its competing phases.", "Plain r²SCAN's moments in the antiferromagnetic metals that we tested were about right where the measured ones are large, but 1 to 2 μB too high where those are about 2 μB or less. Plain r²SCAN also gives moments, small or large, to many metals that have no magnetic order."], "caution": "Some of these results are doubtful; see the notes after them.", "values": {"magnetic_order": "antiferromagnetic", "kind_of_order_is_decided_in_this_method": true, "net_moment_μB_per_formula_unit": 0.0, "site_moments_μB": {"Fe1": [2.79, -2.79], "Fe2": [2.88, -2.88], "Ir": [0.04, -0.04]}, "with_spin_orbit": {"sizes_of_spin_moments_μB": {"Fe": 2.85}}, "without_it_on_the_same_k_points": {"sizes_of_spin_moments_μB": {"Fe": 2.85}}, "list_of_orders": [{"order": "parallel spins", "energy_meV_per_magnetic_atom": 0}, {"order": "the ground state's order (spins opposed in none of the Fe2–Fe2 pairs at 2.48 Å, none at 2.53 Å, all at 2.61 Å, all of the Fe1–Fe2 pairs at 2.61 Å and none at 2.67 Å)", "energy_meV_per_magnetic_atom": 14.7}, {"order": "spins opposed in none of the Fe2–Fe2 pairs at 2.48 Å, all at 2.53 Å, half at 2.61 Å, none of the Fe1–Fe2 pairs at 2.61 Å and none at 2.67 Å", "energy_meV_per_magnetic_atom": 41}, {"order": "spins opposed in all of the Fe2–Fe2 pairs at 2.48 Å, all at 2.53 Å, all at 2.61 Å, half of the Fe1–Fe2 pairs at 2.61 Å and half at 2.67 Å", "energy_meV_per_magnetic_atom": 123}]}, "structure": {"origin_choice": 2, "cell": {"a": 4.319, "b": 5.08, "c": 4.568}, "sites": [["Fe", "2a", 0.25, 0.25, 0.1575], ["Fe", "4e", 0.25, 0.0079, 0.6619], ["Ir", "2b", 0.25, 0.75, 0.1584]], "relaxed_in": "r²SCAN", "starting_structure": "a calculated one from the Alexandria database"}, "ground_state": {"method": "r²SCAN", "program": "dft", "energy_above_hull_meV_per_atom": 159}, "notes_on_the_results": {"notes": ["By their coarse meshes of k-points, the list's energies can be several meV off.", "The crystal lies 159 meV per atom above another structure of this formula, one built by analogy with a form of Fe₃Co, in space group P4/mmm.", "Spins are parallel out to 2.46 Å, and opposed in all of the Fe1–Fe2 pairs at 2.58 Å and in none at 2.61 Å.", "This is the lowest state found from 20 collinear starts. The list's distances and energies, per Fe, are from rougher runs with fewer k-points, on the structure relaxed from parallel spins. With the two compared states relaxed and with the full k-points, this state lies 19.1 meV per Fe below parallel spins. The list leaves out further states, from +43 up.", "This order ends lower than in the list, after a relaxation that strains the crystal by up to 2.6% and shifts atoms by up to 0.08 Å."]}}